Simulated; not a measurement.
{"formula": "PdAg2Au3", "space_group": "Fddd", "property": "orbital make-up of the electronic states", "method": {"name": "r²SCAN, with Löwdin's projections of the states", "program": "our DFT code", "known_error": "In our tests on 61 crystals, our DFT code and VASP agreed within 0.05 eV on a centre and 1 point on a share nine times in ten, but another choice of orbitals often changes a share by 10 to 60% of itself, and typically moves a centre by 0.1 eV, or by 0.3 for an early metal's d and 0.7 for a metal's p."}, "notes": ["Our DFT code projects the states on free atoms' orbitals, made orthogonal by Löwdin's method, and our own script averages over energy, so counts and shares are approximate.", "A shell's centre is the mean energy of the middle 80% of its filled states, over all its element's atoms, and its marks are the means around their 10% and 90% points. Its count includes its share of the bonds, so a formally empty shell has one too.", "Energies are from the Fermi level, and states are counted down to −12 eV. A shell may have gaps between its marks, so its centre is a mean and needn't be a level. Weight in a distant band can pull a mark far out, and the centre too.", "Densities of states are of both spins, and are converged to about 5%, except beside narrow peaks and in dips. Those at the Fermi level are averaged over about 0.1 eV, so beside a steep edge they take in its tail.", "These states are calculated without spin–orbit coupling, which would split Au 5d.", "The remaining notes are on the crystal's structure and ground state.", "The crystal's relaxation began in space group C2/c with 12 atoms in the primitive cell, and ended within 0.03 Å of the higher symmetry of space group Fddd."], "caution": "Some of these results are doubtful; see the notes after them.", "values": {"filled_shells": {"Pd 4d": {"electrons_per_atom": 9.5, "centre_eV": -2.04, "lower_mark_eV": -4.7, "upper_mark_eV": -1.1}, "Ag 4d": {"electrons_per_atom": 9.9, "centre_eV": -4.48, "lower_mark_eV": -6.0, "upper_mark_eV": -2.7}, "Au 5d": {"electrons_per_atom": 9.8, "centre_eV": -4.23, "lower_mark_eV": -6.1, "upper_mark_eV": -2.1}}, "states_at_the_fermi_level_per_eV_per_atom": 0.26, "mean_states_per_eV_per_atom_in_ranges_from_the_fermi_level": {"−1.5 to 0 eV": 0.72, "−0.3 to 0 eV": 0.29, "0 to 0.3 eV": 0.25, "0 to 1.5 eV": 0.26}, "shares_at_the_fermi_level_percent": {"Pd 4d": 16, "Au 5d": 15, "Ag 4d": 6, "the rest": 62}, "states_at_the_fermi_level_per_eV_per_atom_of_its_element": {"Pd 4d": 0.25, "Ag 4d": 0.05, "Au 5d": 0.08}}, "structure": {"origin_choice": 2, "cell": {"a": 5.764, "b": 8.17, "c": 17.276}, "sites": [["Pd", "8a", 0.125, 0.125, 0.125], ["Ag", "16g", 0.125, 0.125, 0.2919], ["Au", "8b", 0.125, 0.125, 0.625], ["Au", "16g", 0.125, 0.125, 0.4577]], "relaxed_in": "r²SCAN", "starting_structure": "a calculated one from the Alexandria database"}, "ground_state": {"method": "r²SCAN", "program": "our DFT code", "energy_above_hull_meV_per_atom": 15, "magnetic_order": "none"}, "notes_on_the_results": {"notes": ["Within 1.5 eV of the Fermi level the density of states, per eV and atom and averaged over about 0.1 eV, is highest (2.15) at −1.35 eV. It stays above half of that from −2.08 to −1.18 eV, which reaches beyond those 1.5 eV. Within 1.5 eV of the Fermi level it is lowest (0.24) at +0.85 eV.", "The rest of the states lies in shells that aren't named, such as most elements' outer s, or in no orbital, as between the atoms. At the Fermi level it is so large that the named shells are a poor description. Most metals' empty p shells aren't projected on, so their neighbours' counts and shares take in part of that weight.", "The remaining notes are on the crystal's structure and ground state.", "Another structure of this formula, one from Alexandria in space group P2_1/m, lies 12 meV per atom below the crystal."]}, "run_times": {"this_property": ["Our DFT code, r²SCAN single point with density of states (12 atoms, 256 k-points, 1,800-point k-mesh for the density of states): 84 s on 16 vCPUs (Intel Xeon)."]}}